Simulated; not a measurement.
{"step": "SiF(CH3)3* → SiF(CH3)2* + CH3*", "face": "Ir(111)", "about": "Part of a network of reactions for the thermal atomic layer deposition of Ir on itself. The slab was cut from the crystal at rev-vdW-DF2's lattice (a = 3.859 Å), and is 11.1 Å thick, with its lowest 67% of atoms held. In rev-vdW-DF2's tests of this slab with Cl, CO and an adatom, a finer k-mesh than the energies' moved an energy of adsorption by up to 0.02 eV (1.0%), a wider cell (where the site was the same) by 0.05 eV (2.3%), and more held layers by 0.06 eV (2.9%), where the percentages are of those energies' mean size.", "method": "Plane-wave PAW DFT in our DFT code. rev-vdW-DF2 made the structures and vibrations, from starts that learned potentials proposed, and r²SCAN+rVV10, optB88-vdW and RPBE are single points on those structures. optB88-vdW is close kin to rev-vdW-DF2, so their agreement shows little, and RPBE has no dispersion, so it binds large fragments too weakly. A star marks what is adsorbed. Each fragment is alone in its cell on a clean face, where a film that grows is crowded and rough. Energies are electronic, with no zero-point energy unless they say so. The slab is Ir96, with its lowest 64 atoms held, in a cell of 1.03 nm² by 30 Å, with a dipole correction. Its k-mesh is 2×2 shifted for structures and 3×3 shifted for energies, which are extrapolated from a Gaussian smearing of 0.2 eV. Each energy had a search for lower electronic states. rev-vdW-DF2's also tested for a magnet, and the other methods have spin only where it found one. Wavenumbers are with the slab held still, so by the reduced mass the stretch of a bond to one of its atoms is too low, by up to about half where that atom is much the lighter. Reactants and products are each at their lowest found, and apart, from runs that aren't among those timed here. For a metal complex that any cycle doses, a whole silane, H2, O2, O3 and N2O, that is only among the forms in which it lands from the gas. Free molecules and solids were relaxed in rev-vdW-DF2 too, in cells and meshes of their own, and each method has one cutoff for them and the slab. Atoms count as bonded within 1.22 times the sum of their covalent radii plus 0.1 Å, and hollows of different stacking aren't told apart.", "search": "The learned potential PET-MAD began 18 scans and 40 guesses with the bonds half made, and refined the lowest, which it also tried at 24 other places. Another learned potential climbed from 32 copies of the lowest tops. DFT tried 3 of the lowest paths, and a lower one may exist. Moves between sites and conformers are taken to be faster than the step. One calculator jumped between all these structures, which is the likely cause of any warning on its trajectory's energy.", "known_errors": ["Against 15 barriers of small molecules on Ru, Rh, Ir and NiAl, derived from measurements (three are those of functionals that match molecular beams, one of them RPBE), the mean absolute error was 0.41 eV (46% of the mean size) in rev-vdW-DF2, 0.50 (55%) in r²SCAN+rVV10, 0.35 (39%) in optB88-vdW and 0.16 (18%) in RPBE. On average rev-vdW-DF2 put the 7 from the gas 0.56 eV (77%) too low, the 5 splittings on the surface 0.29 eV (31%) too low and the 3 recombinations 0.28 eV (22%) too high. In rev-vdW-DF2, 29 differences between them of over 0.2 eV (0.87 on average) were 58% off, and 86% had the right sign. So rev-vdW-DF2 missed our pass mark (0.2 eV and 25%, with differences under 50% off and 85% right in sign). RPBE met it. Trends between faces are barely tested. No measured case had a halogen, a precursor or a large ligand, or was on Mo or a silicide.", "A random 162 steps were searched again on PET-MAD alone, about three times as hard and from another seed. In rev-vdW-DF2 its top was over 0.1 eV lower (about 14% of a typical barrier) in 24, and that much higher in 11. Only 10 of the lower ones were converged saddles that lead to the products, and those were at most 0.5 eV lower.", "As a test of the program alone, VASP made r²SCAN+rVV10 single points on the same structures for 1099 steps of smaller fragments without spin. Its barriers differed from our DFT code's by a mean 0.004 eV (0.6% of their mean size), and by at most 0.03."], "outcome": "The top is a saddle that was converged on DFT's forces, with a negative curvature along its mode. DFT relaxations from its two sides gave the structures before and after it. Those could stop at 0.05 eV/Å, so either may be a shelf and no true minimum.", "top_above_the_reactants_eV": {"rev-vdW-DF2": 1.02, "r²SCAN+rVV10": 1.04, "optB88-vdW": 1.1, "RPBE": 1.45, "range": "0.43 eV, 37% of their mean size (0.08 eV without RPBE)"}, "top_above_the_free_molecule_eV": {"rev-vdW-DF2": 0.61, "r²SCAN+rVV10": 0.5, "optB88-vdW": 0.58, "RPBE": 1.77, "range": "1.27 eV, 147% of their mean size (0.11 eV without RPBE)", "signs": "agree"}, "reaction_energy_eV": {"rev-vdW-DF2": -0.86, "r²SCAN+rVV10": -1.03, "optB88-vdW": -0.81, "RPBE": -0.42, "range": "0.61 eV, 78% of their mean size (0.22 eV without RPBE)", "signs": "agree"}, "rates": {"about": "By transition-state theory, at kT/h over the highest in free energy of the top and the two sides, with no tunnelling, diffusion or count of equivalent paths. Where two fragments meet, a constant is per site, and is to be multiplied by both coverages. The adsorbate's atoms vibrate harmonically on a rigid slab, with imaginary modes and those under 50 cm⁻¹ raised to that, which understates the entropy of what is loosely bound.", "°C": [200, 300, 400], "forward": {"rev-vdW-DF2_zero_point_change_to_the_top_eV": -0.03, "rev-vdW-DF2_prefactor_over_the_top_at_300_°C_per_s": "1.1e+11", "log10_rate_constant_per_s": {"rev-vdW-DF2": [0.5, 2.3, 3.6], "r²SCAN+rVV10": [0.4, 2.2, 3.5], "optB88-vdW": [-0.3, 1.7, 3.1], "RPBE": [-4.0, -1.4, 0.4], "range": [4.5, 3.7, 3.2], "range_without_RPBE": [0.8, 0.6, 0.5]}}, "backward": {"rev-vdW-DF2_zero_point_change_to_the_top_eV": -0.05, "rev-vdW-DF2_prefactor_over_the_top_at_300_°C_per_s": "7.4e+11", "log10_rate_constant_per_s": {"rev-vdW-DF2": [-7.6, -4.2, -1.9], "r²SCAN+rVV10": [-9.6, -5.9, -3.2], "optB88-vdW": [-7.9, -4.4, -2.0], "RPBE": [-7.4, -4.1, -1.7], "range": [2.2, 1.8, 1.5], "range_without_RPBE": [2.0, 1.7, 1.3]}}, "from_the_gas": {"about": "Of an ideal gas that is trapped at every collision, and then either leaves or takes this step, on 15 sites a nm².", "collisions_per_site_and_s_at_10_Pa": [8400.0, 7600.0, 7100.0], "log10_chance_per_collision": {"rev-vdW-DF2": [-10.6, -9.4, -8.5], "r²SCAN+rVV10": [-9.4, -8.4, -7.7], "optB88-vdW": [-10.1, -9.0, -8.2], "RPBE": [-22.9, -19.6, -17.2], "range": [13.5, 11.2, 9.5], "range_without_RPBE": [1.2, 1.0, 0.8]}}}, "in_rev-vdW-DF2": {"apart": {"SiF(CH3)3*": "no bond to the slab", "CH3*": "C to 1 Ir", "SiF(CH3)2*": "Si to 1 Ir"}, "along_the_path": {"before": {"eV_against_the_top_on_the_structures_mesh": -1.05, "parting_Si5–C6_Å": 1.87, "bonded": "no bond to the slab"}, "top": {"eV_against_the_top_on_the_structures_mesh": 0.0, "parting_Si5–C6_Å": 2.81, "bonded": "C to 1 Ir"}, "after": {"eV_against_the_top_on_the_structures_mesh": -1.7, "parting_Si5–C6_Å": 3.65, "bonded": "Si to 1 Ir; C to 1 Ir"}}, "at_the_top": {"bonds_to_the_slab_Å": {"C6–Ir(s)": [2.06]}, "own_bonds_Å": {"C1–Si5": 1.85, "Si5–H8": 1.77, "C6–H8": 1.19, "Si5–C10": 1.85, "Si5–F14": 1.62}, "bader_charge_e": 0.25, "bader_charges_e": {"C1": -0.77, "Si5": 2.65, "C6": -0.14, "C10": -0.77, "F14": -0.85}, "work_function_eV": {"clean": 5.75, "with_it": 4.74}, "d_band_centre_of_the_bonded_atoms_when_clean_eV": -2.13, "largest_move_of_a_slab_atom_Å": 0.13, "wavenumbers_cm-1": "52i 20 36 96 112 125 126 158 163 174 192 251 286 320 514 615 681 739 747 763 794 800 857 943 1057 1211 1224 1231 1339 1368 1374 1378 1390 2029 2922 2923 2964 3004 3008 3018 3025 3044", "structure_Å": "C1 0.00 0.00 3.48; H2 0.30 0.85 2.85; H3 -0.98 -0.35 3.14; H4 -0.09 0.33 4.53; Si5 1.27 -1.35 3.43; C6 0.13 -3.60 2.18; H7 0.74 -4.37 2.69; H8 0.77 -2.61 2.29; H9 -0.82 -3.43 2.70; C10 3.09 -0.99 3.46; H11 3.67 -1.87 3.14; H12 3.35 -0.76 4.50; H13 3.33 -0.15 2.80; F14 0.99 -2.31 4.70; Ir(s) 0.06 -3.66 0.13"}}, "notes": ["SiF(CH3)3* is taken as it lands from the gas, with no full bond from its Si to the slab. A form with one may be much lower, and may be the one in which it lands on another face.", "In RPBE the reactant lies above the free molecule at this structure, so that method's rates here mean little."], "run_times": ["a search for a fragment's poses with the learned potential PET-MAD (110 atoms): 1,034 s on 16 vCPUs (Intel Xeon).", "a search for a step's saddles with the learned potential PET-MAD (110 atoms): 2,176 s on 16 vCPUs (AMD EPYC).", "rev-vdW-DF2 search for a saddle and its ends in our DFT code, with the learned potential PET-MAD choosing the steps, 2 runs (110 atoms): 3,785 to 4,376 s each on 16 vCPUs (Intel Xeon).", "rev-vdW-DF2 relaxation of a slab in our DFT code (96 atoms): 58 s on 16 vCPUs (AMD EPYC).", "rev-vdW-DF2 single point on a slab in our DFT code, with a search for lower electronic states, 3 runs (96 to 110 atoms): 37 to 944 s each on 16 vCPUs (AMD EPYC, Intel Xeon).", "r²SCAN+rVV10 single point on a slab in our DFT code, with a search for lower electronic states, 2 runs (96 to 110 atoms): 276 to 575 s each on 16 vCPUs (AMD EPYC, Intel Xeon).", "optB88-vdW single point on a slab in our DFT code, with a search for lower electronic states, 2 runs (96 to 110 atoms): 70 to 104 s each on 16 vCPUs (AMD EPYC, Intel Xeon).", "RPBE single point on a slab in our DFT code, with a search for lower electronic states, 2 runs (96 to 110 atoms): 52 to 186 s each on 16 vCPUs (AMD EPYC, Intel Xeon).", "searches for saddles and their ends with a learned potential, and not DFT (110 atoms): 22 s on one shared H100.", "rev-vdW-DF2 force constants of an adsorbate by finite differences in our DFT code, 3 runs (110 atoms): 835 to 2,118 s each on 16 vCPUs (AMD EPYC, Intel Xeon)."]}